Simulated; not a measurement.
{"material": "amorphous Mg₀.₇Ti₀.₃O₁.₃ on GaN", "family": "amorphous insulators on GaN and silicon carbide", "design": {"channel": "GaN", "host": "Mg", "guest": "Ti", "share": 0.3, "nitrogen": 0}, "what": "one cell of amorphous Mg₀.₇Ti₀.₃O₁.₃", "formula": "Mg37Ti16O69", "method": "Quenched from the melt with the learned potential PET-MAD, which also gave the vibrations, and relaxed with its cell in r²SCAN (our DFT code). The gap with vibrations is from one snapshot, so its difference from the gap at rest is noisy. A gap is at Γ. It passes over one filled level for every 20 anions, and up to as many empty ones that are spread over fewer than ten atoms. The optical permittivity is from r²SCAN in VASP.", "check_against_measurements": {"summary": "Barriers for holes were compared with 18 photoemission values from three groups, mostly of simple oxides on GaN. A change of insulator within one group's values was 0.63 eV off, against 1.03 eV for predicting no change, but among the metal oxides alone it was hardly better than predicting no change. Barriers for electrons failed the same check (1.6 eV off, no better than no change), and oxynitrides, the interface's own dipole and the other properties are unchecked.", "properties": {"barrier for holes": {"bar": "missed, with an error in a change of 0.63 eV, where 0.5 was allowed and predicting no change gives 1.03", "least_change_taken_as_resolved": "0.65 eV"}}, "failed": {"barrier for electrons": "an error in a change of 1.63 eV, against a bar of 0.50 and 1.60 for predicting no change"}}, "known_limit": "Against 12 measured cases on GaN and SiC, ten of this method's conduction edges were within about 0.8 eV, as often high as low. MgO's was about 3 eV too low, and that of an oxide of Al and Ti 1.5 eV too high. So a change in the barrier for electrons between insulators was no better than predicting none.", "caveats": ["By our own rule, a cell is partly crystallised if its cations' strongest Bragg peak is over half a perfect crystal's. Glassy ones have 0.15 to 0.4 of it, and some lie between.", "The hybrid's gaps of these glasses can miss those of real films by about 2 eV either way. Silica's is 9.9 eV against a measured 8.9 (Afanas'ev and Stesmans, 2000), and MgO's barriers on GaN are 2.3 eV for holes and 0.1 for electrons, against a measured 1.2 and 2.8 (Supardan and colleagues, 2019)."], "quench_ps": 14.1, "partly_crystallised": false, "density_g_cm3": 3.217, "optical_permittivity_zz": 3.471, "gap_ev": {"r2scan": 3.748, "hse06": 5.028, "dielectric_dependent_pbe0": 6.158, "dielectric_dependent_pbe0_with_vibrations": 5.998}, "cations": {"Mg": {"anions_around": 4.919, "median_bond_angstrom": 2.034}, "Ti": {"anions_around": 5.125, "median_bond_angstrom": 1.891}}, "largest_force_left_ev_angstrom": 0.037, "structure_from_learned_potential": {"lattice_angstrom": [[11.276, 0.0, 0.0], [0.0, 11.276, 0.0], [0.0, 0.0, 11.276]], "sites_fractional": [["Mg", 0.2991, 0.9544, 0.0697], ["Mg", 0.4695, 0.6489, 0.3836], ["O", 0.1302, 0.7193, 0.508], ["Mg", 0.0592, 0.1282, 0.0908], ["O", 0.7768, 0.5087, 0.0722], ["O", 0.3146, 0.334, 0.3779], ["O", 0.9752, 0.7131, 0.061], ["Mg", 0.1186, 0.4464, 0.6054], ["Ti", 0.8243, 0.9156, 0.381], ["O", 0.9595, 0.5088, 0.2395], ["Mg", 0.8467, 0.3676, 0.9352], ["O", 0.9705, 0.9759, 0.4711], ["Mg", 0.1159, 0.3356, 0.8635], ["O", 0.6122, 0.2124, 0.4593], ["O", 0.6775, 0.8278, 0.3382], ["O", 0.3331, 0.1252, 0.7096], ["Mg", 0.0073, 0.2015, 0.6867], ["Ti", 0.5149, 0.704, 0.6911], ["O", 0.1214, 0.96, 0.0563], ["Mg", 0.6598, 0.3932, 0.3965], ["O", 0.6297, 0.1006, 0.1376], ["O", 0.9143, 0.8721, 0.2473], ["O", 0.49, 0.9681, 0.6262], ["O", 0.188, 0.9089, 0.396], ["Ti", 0.096, 0.881, 0.53], ["Ti", 0.8742, 0.0963, 0.8753], ["O", 0.1254, 0.3578, 0.2521], ["O", 0.3083, 0.3775, 0.8773], ["Mg", 0.0597, 0.4169, 0.1011], ["O", 0.3586, 0.1099, 0.019], ["O", 0.0136, 0.0432, 0.7774], ["Mg", 0.2358, 0.7312, 0.3635], ["Mg", 0.4741, 0.1572, 0.579], ["Ti", 0.8176, 0.4223, 0.2063], ["O", 0.8743, 0.3186, 0.3521], ["Mg", 0.6302, 0.988, 0.7364], ["O", 0.7493, 0.9096, 0.5495], ["O", 0.4786, 0.6929, 0.9213], ["Mg", 0.8291, 0.6495, 0.9958], ["Mg", 0.2478, 0.2254, 0.586], ["O", 0.8722, 0.1597, 0.5833], ["O", 0.6255, 0.174, 0.6964], ["O", 0.5177, 0.9998, 0.3547], ["Mg", 0.6554, 0.6125, 0.1606], ["O", 0.1534, 0.2627, 0.0188], ["Mg", 0.7987, 0.7838, 0.7118], ["O", 0.563, 0.9956, 0.8949], ["Mg", 0.4167, 0.6422, 0.0833], ["O", 0.3138, 0.5744, 0.363], ["O", 0.4053, 0.3207, 0.5976], ["O", 0.5276, 0.5439, 0.7273], ["O", 0.8946, 0.7199, 0.4158], ["Ti", 0.3759, 0.4376, 0.4764], ["Mg", 0.8888, 0.9864, 0.6335], ["O", 0.799, 0.6299, 0.6061], ["Mg", 0.9466, 0.1472, 0.3977], ["O", 0.7321, 0.3836, 0.5681], ["O", 0.0558, 0.112, 0.2629], ["O", 0.5355, 0.5166, 0.0718], ["Mg", 0.2213, 0.6694, 0.6464], ["Mg", 0.7844, 0.1736, 0.1061], ["Mg", 0.9579, 0.69, 0.2526], ["O", 0.6742, 0.3169, 0.2283], ["Mg", 0.8707, 0.874, 0.0814], ["O", 0.291, 0.0434, 0.2354], ["Mg", 0.1187, 0.9384, 0.8778], ["Mg", 0.2728, 0.4502, 0.2426], ["O", 0.7266, 0.542, 0.3099], ["O", 0.5153, 0.2557, 0.972], ["Ti", 0.341, 0.9724, 0.714], ["O", 0.3983, 0.8203, 0.3581], ["O", 0.0143, 0.4784, 0.9286], ["O", 0.2004, 0.5533, 0.1052], ["O", 0.2967, 0.7712, 0.0639], ["O", 0.36, 0.7516, 0.7089], ["O", 0.5219, 0.4877, 0.435], ["O", 0.1974, 0.9287, 0.6412], ["O", 0.7911, 0.0636, 0.337], ["O", 0.1434, 0.7307, 0.8885], ["O", 0.8988, 0.0453, 0.0291], ["Ti", 0.5228, 0.0878, 0.017], ["Mg", 0.5693, 0.5372, 0.906], ["O", 0.5173, 0.6966, 0.2206], ["Ti", 0.1491, 0.703, 0.083], ["Mg", 0.7067, 0.5019, 0.6867], ["Ti", 0.0161, 0.3901, 0.3705], ["O", 0.0861, 0.2671, 0.4672], ["O", 0.282, 0.5135, 0.6047], ["Ti", 0.3233, 0.2737, 0.0033], ["Ti", 0.9556, 0.6585, 0.5508], ["O", 0.9467, 0.253, 0.8404], ["O", 0.7021, 0.4303, 0.8439], ["O", 0.0108, 0.5089, 0.487], ["O", 0.7521, 0.1952, 0.9324], ["O", 0.296, 0.9321, 0.866], ["O", 0.8749, 0.6789, 0.835], ["O", 0.3182, 0.1136, 0.4701], ["O", 0.6302, 0.7921, 0.7634], ["Ti", 0.3413, 0.9906, 0.3714], ["Mg", 0.0884, 0.9399, 0.2431], ["Mg", 0.6298, 0.1336, 0.307], ["O", 0.0679, 0.5873, 0.6998], ["O", 0.4891, 0.9159, 0.1032], ["Ti", 0.7229, 0.2277, 0.5764], ["O", 0.7966, 0.9777, 0.7862], ["Mg", 0.7236, 0.6665, 0.4403], ["O", 0.3664, 0.3442, 0.1384], ["Mg", 0.5822, 0.8921, 0.4941], ["Mg", 0.3754, 0.4281, 0.7286], ["Mg", 0.6294, 0.2699, 0.8434], ["Mg", 0.5889, 0.8282, 0.954], ["O", 0.1399, 0.3065, 0.6955], ["O", 0.9647, 0.8102, 0.6346], ["O", 0.899, 0.3114, 0.1026], ["O", 0.5585, 0.7149, 0.5311], ["O", 0.1234, 0.7508, 0.236], ["Mg", 0.3234, 0.7627, 0.8858], ["Ti", 0.5317, 0.8583, 0.2478], ["O", 0.7227, 0.7693, 0.0545], ["Mg", 0.1983, 0.2055, 0.3218], ["Mg", 0.5404, 0.355, 0.1201], ["Ti", 0.0235, 0.6231, 0.8502]]}, "structure_after_r2scan": {"lattice_angstrom": [[11.414, 0.071, -0.006], [0.071, 11.05, 0.043], [-0.006, 0.043, 11.334]], "sites_fractional": [["Mg", 0.2987, 0.9565, 0.073], ["Mg", 0.4687, 0.6483, 0.383], ["O", 0.1304, 0.7212, 0.508], ["Mg", 0.0531, 0.1356, 0.093], ["O", 0.7815, 0.503, 0.0724], ["O", 0.3232, 0.3277, 0.3669], ["O", 0.9728, 0.7173, 0.0646], ["Mg", 0.118, 0.4382, 0.5997], ["Ti", 0.8242, 0.9154, 0.3813], ["O", 0.9578, 0.5091, 0.2395], ["Mg", 0.8441, 0.367, 0.9401], ["O", 0.9692, 0.9774, 0.4713], ["Mg", 0.1132, 0.338, 0.8643], ["O", 0.6148, 0.209, 0.4603], ["O", 0.6794, 0.8291, 0.3406], ["O", 0.3409, 0.1267, 0.7176], ["Mg", 0.0054, 0.1982, 0.6941], ["Ti", 0.5125, 0.707, 0.688], ["O", 0.1239, 0.9639, 0.0597], ["Mg", 0.6587, 0.3915, 0.3952], ["O", 0.6276, 0.0944, 0.1386], ["O", 0.913, 0.8742, 0.2477], ["O", 0.4914, 0.9637, 0.6286], ["O", 0.1878, 0.9136, 0.3953], ["Ti", 0.0971, 0.8855, 0.5286], ["Ti", 0.8716, 0.0936, 0.8778], ["O", 0.1272, 0.3598, 0.2529], ["O", 0.3075, 0.3833, 0.8727], ["Mg", 0.0587, 0.4185, 0.102], ["O", 0.3596, 0.112, 0.0184], ["O", 0.0099, 0.0388, 0.7829], ["Mg", 0.2342, 0.732, 0.3629], ["Mg", 0.4761, 0.1542, 0.5796], ["Ti", 0.8203, 0.4175, 0.209], ["O", 0.8782, 0.3178, 0.3541], ["Mg", 0.6296, 0.9875, 0.7377], ["O", 0.7499, 0.9122, 0.5502], ["O", 0.4775, 0.6958, 0.9191], ["Mg", 0.8339, 0.6459, 0.9954], ["Mg", 0.2487, 0.2183, 0.5936], ["O", 0.8737, 0.1625, 0.5865], ["O", 0.627, 0.1746, 0.6972], ["O", 0.5176, 1.0, 0.3562], ["Mg", 0.6607, 0.6129, 0.159], ["O", 0.1548, 0.2672, 0.0195], ["Mg", 0.7975, 0.7841, 0.7119], ["O", 0.5648, 0.9964, 0.8958], ["Mg", 0.4274, 0.6521, 0.084], ["O", 0.314, 0.5741, 0.3594], ["O", 0.4033, 0.3169, 0.5933], ["O", 0.5255, 0.5439, 0.7242], ["O", 0.8933, 0.7223, 0.4162], ["Ti", 0.3746, 0.432, 0.4687], ["Mg", 0.8887, 0.9854, 0.6345], ["O", 0.8006, 0.6304, 0.6061], ["Mg", 0.946, 0.1477, 0.3973], ["O", 0.729, 0.3855, 0.5654], ["O", 0.0547, 0.1144, 0.2646], ["O", 0.5426, 0.5204, 0.0698], ["Mg", 0.2197, 0.6651, 0.644], ["Mg", 0.7824, 0.1681, 0.1101], ["Mg", 0.9594, 0.6912, 0.2548], ["O", 0.6761, 0.3121, 0.2276], ["Mg", 0.8662, 0.8714, 0.084], ["O", 0.2927, 0.0539, 0.2388], ["Mg", 0.1186, 0.9368, 0.8833], ["Mg", 0.2719, 0.4514, 0.2381], ["O", 0.7281, 0.5394, 0.3097], ["O", 0.5169, 0.2575, 0.9705], ["Ti", 0.3392, 0.9713, 0.7133], ["O", 0.3962, 0.82, 0.3527], ["O", 0.0104, 0.4802, 0.9291], ["O", 0.1872, 0.5513, 0.1042], ["O", 0.2949, 0.7681, 0.0632], ["O", 0.3559, 0.7496, 0.7067], ["O", 0.5197, 0.4838, 0.4321], ["O", 0.1944, 0.9399, 0.6394], ["O", 0.7914, 0.0668, 0.3349], ["O", 0.1402, 0.7325, 0.8889], ["O", 0.8971, 0.0411, 0.0308], ["Ti", 0.5218, 0.0883, 0.0173], ["Mg", 0.5677, 0.5384, 0.903], ["O", 0.5235, 0.6964, 0.2241], ["Ti", 0.1453, 0.7054, 0.0831], ["Mg", 0.7052, 0.5032, 0.6855], ["Ti", 0.0181, 0.3922, 0.3693], ["O", 0.0938, 0.2728, 0.4693], ["O", 0.2785, 0.5086, 0.5977], ["Ti", 0.3222, 0.2788, 0.0001], ["Ti", 0.9548, 0.6605, 0.5518], ["O", 0.9447, 0.2521, 0.8454], ["O", 0.7022, 0.433, 0.8433], ["O", 0.0116, 0.5116, 0.4845], ["O", 0.7519, 0.1961, 0.9374], ["O", 0.2939, 0.9315, 0.864], ["O", 0.8764, 0.6813, 0.8355], ["O", 0.3229, 0.1074, 0.479], ["O", 0.6302, 0.7885, 0.7627], ["Ti", 0.3419, 0.9913, 0.3713], ["Mg", 0.0856, 0.9403, 0.2421], ["Mg", 0.63, 0.1336, 0.3068], ["O", 0.0679, 0.5823, 0.6981], ["O", 0.4846, 0.913, 0.1033], ["Ti", 0.723, 0.2266, 0.5769], ["O", 0.7952, 0.9757, 0.7864], ["Mg", 0.7257, 0.6659, 0.4387], ["O", 0.3682, 0.3536, 0.1303], ["Mg", 0.586, 0.8942, 0.4949], ["Mg", 0.3758, 0.4276, 0.7223], ["Mg", 0.6315, 0.2696, 0.8442], ["Mg", 0.5911, 0.8262, 0.9502], ["O", 0.1382, 0.3004, 0.6997], ["O", 0.9657, 0.8107, 0.6357], ["O", 0.9034, 0.3031, 0.1064], ["O", 0.5581, 0.7144, 0.5299], ["O", 0.1221, 0.7521, 0.2372], ["Mg", 0.3202, 0.7592, 0.885], ["Ti", 0.5324, 0.8618, 0.2481], ["O", 0.7219, 0.7653, 0.0541], ["Mg", 0.1984, 0.2047, 0.321], ["Mg", 0.5418, 0.3558, 0.1183], ["Ti", 0.0234, 0.6238, 0.8461]]}, "run_times": ["r²SCAN and HSE06 on the channel's crystal in our DFT code (4 atoms): 11 s on 16 vCPUs (Intel Xeon).", "melt, quench and vibrations of the glass with PET-MAD, 6 runs (122 atoms): 1,985 to 2,418 s each on 4 vCPUs (AMD EPYC).", "r²SCAN relaxation of the glass in our DFT code, 6 runs (122 atoms): 182 to 402 s each on 16 vCPUs (Intel Xeon).", "levels of the glass in our DFT code, once with HSE06 and twice with dielectric-dependent PBE0, 6 runs (122 atoms): 478 to 880 s each on 16 vCPUs (Intel Xeon).", "melt and quench of the insulator on the channel with PET-MAD, 10 runs (301 atoms): 1,250 to 1,647 s each on 16 vCPUs (AMD EPYC).", "r²SCAN relaxation of the stack in our DFT code, 10 runs (391 atoms): 407 to 955 s each on 16 vCPUs (Intel Xeon)."]}